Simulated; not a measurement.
{"material": "Ge/ZnS₀.₂₅Se₀.₇₅ on Ge(110)", "family": "junctions between semiconductors of different families", "design": {"substrate": "Ge", "face": "110", "first": "Ge", "second": "ZnS0.25Se0.75"}, "junction": "Ge/ZnS₀.₂₅Se₀.₇₅ on Ge(110)", "substrate": "Ge", "face": "110", "method": "VASP. Each layer is strained to the substrate's lattice and relaxed in r²SCAN+rVV10. Its band edges are HSE06's, plus the shift that spin–orbit coupling gives the valence edge in r²SCAN. A superlattice of the two, relaxed in r²SCAN, lines them up. An alloy's conduction edge is the centre of its lowest unfolded valley. Its valence edge comes from the centre of its cell's three top levels, split again by the standard three-band formula, with its parents' calculated splitting under this strain and the cell's own strength of spin–orbit coupling.", "check_against_measurements": {"summary": "Against 14 measured junctions between families, the barrier for holes missed by 0.38 eV on average and by up to 0.75. Ten have germanium or its tin alloy as one side, six of them from one laboratory, and all ten steps came out too large in size. Only two join a III–V to a II–VI, and both came out about 0.2 eV too small. The other two, with silicon and copper chloride, came out 0.6 eV too small, and silicon-rich layers were left out of these rules after that was seen. Ten were measured on (001), where the offset depends on the interface's make-up, and all were calculated on (110). Barriers for electrons missed by 0.34 on average, their changes were no better than predicting none, and the gaps weren't scored.", "properties": {"barrier for holes": {"bar": "missed, with values 0.38 eV off on average against a bar of 0.34, though its error in a change is 0.17 where predicting no change has 0.49", "least_change_taken_as_resolved": "0.65 eV"}}, "failed": {"barrier for electrons": "an error in a change of 0.34 eV, against a bar of 0.17 and 0.33 for predicting no change"}}, "limits": "The atoms are at rest and the interfaces abrupt. Each layer is taken as coherent and uniform, whether or not it could be grown so. This method's gaps are mostly too small, by up to about 0.3 eV in cubic III–V compounds, 0.5 in cubic II–VI ones and 0.9 in ZnO, so it can close a narrow gap that is really open. Real interfaces between families mix and dope each other, which is left out. Against the centre of the top levels in cells of 256 atoms, in r²SCAN without spin–orbit coupling, an alloy's valence edge was mostly within 0.04 eV, but up to 0.12 too low in alloys of very unlike anions, whose highest, partly localised level lay up to 0.18 above it. The small cell also mixes the valleys, so the conduction edge can lie 0.3 eV above the cell's lowest level, and is then uncertain by about 0.1.", "definition": "A barrier is the step in energy that a carrier meets in passing from the first layer into the second, as the mean of the superlattice's two interfaces. For electrons it is the second layer's conduction edge less the first's, and for holes the first layer's valence edge less the second's.", "barriers_eV": {"HSE06": {"electrons": 0.024, "holes": 1.608}, "HSE06 with spin–orbit coupling": {"electrons": 0.024, "holes": 1.63}}, "alignment_as_calculated": "of type I, with both carriers in the first layer, though its smaller barrier is near enough to zero for the method's error to change the type", "first_layer": {"material": "Ge", "cell": "four atoms", "unstrained_a_by_Vegards_law_A": 5.65, "mean_strain_in_plane_percent": 0.0, "strain_along_growth_axis_percent": -0.0, "mean_tensile_stress_in_plane_GPa": -0.1, "mean_bond_lengths_A": {"Ge–Ge": 2.447}, "band_gap_eV": {"HSE06": 0.812, "HSE06 with spin–orbit coupling": 0.716}, "HSE06_valleys_above_conduction_edge_eV": {"L": [-0.0, -0.0, 0.0, 0.0], "Γ": [0.09], "Δ": [0.24, 0.24, 0.24], "X": [0.44, 0.44, 0.44]}, "r2SCAN_splitting_of_top_two_valence_bands_eV": 0.0, "structure_before_relaxing": {"cell_A": [[3.995, 0.0, 0.0], [0.0, 5.65, 0.0], [0.0, 0.0, 3.995]], "symbols": ["Ge", "Ge", "Ge", "Ge"], "positions_A": [[0.0, 0.0, 0.999], [0.0, 1.412, 2.996], [1.998, 2.825, 2.996], [1.998, 4.238, 0.999]]}, "structure_after_relaxing": {"cell_A": [[3.995, 0.0, 0.0], [0.0, 5.65, 0.0], [0.0, 0.0, 3.995]], "symbols": ["Ge", "Ge", "Ge", "Ge"], "positions_A": [[0.0, 0.0, 0.999], [0.0, 1.412, 2.996], [1.998, 2.825, 2.996], [1.998, 4.238, 0.999]]}}, "second_layer": {"material": "ZnS0.25Se0.75", "cell": "one special quasirandom structure of 32 atoms", "unstrained_a_by_Vegards_law_A": 5.578, "mean_strain_in_plane_percent": 1.29, "strain_along_growth_axis_percent": -0.95, "mean_tensile_stress_in_plane_GPa": 1.7, "mean_bond_lengths_A": {"Zn–S": 2.359, "Zn–Se": 2.453}, "band_gap_eV": {"HSE06": 2.443, "HSE06 with spin–orbit coupling": 2.37}, "HSE06_valleys_above_conduction_edge_eV": {"Γ": [0.0], "L": [1.18, 1.18, 1.35, 1.35], "X": [1.37, 1.38, 1.38], "Δ": [1.49, 1.5, 1.5]}, "splitting_of_top_two_valence_bands_from_its_parents_under_this_strain_eV": 0.096, "small_cells_own_highest_level_above_the_valence_edge_eV": 0.022, "structure_before_relaxing": {"cell_A": [[7.99, 0.0, 0.0], [0.0, 11.3, 0.0], [0.0, 0.0, 7.828]], "symbols": ["Zn", "S", "Zn", "S", "Zn", "Se", "Zn", "Se", "Zn", "Se", "Zn", "S", "Zn", "Se", "Zn", "S", "Zn", "Se", "Zn", "Se", "Zn", "Se", "Zn", "Se", "Zn", "Se", "Zn", "Se", "Zn", "Se", "Zn", "Se"], "positions_A": [[0.0, 0.0, 0.978], [0.0, 1.412, 2.936], [1.998, 2.825, 2.936], [1.998, 4.238, 0.978], [0.0, 0.0, 4.893], [0.0, 1.412, 6.85], [1.998, 2.825, 6.85], [1.998, 4.238, 4.893], [0.0, 5.65, 0.978], [0.0, 7.062, 2.936], [1.998, 8.475, 2.936], [1.998, 9.888, 0.978], [0.0, 5.65, 4.893], [0.0, 7.062, 6.85], [1.998, 8.475, 6.85], [1.998, 9.888, 4.893], [3.995, 0.0, 0.978], [3.995, 1.412, 2.936], [5.993, 2.825, 2.936], [5.993, 4.238, 0.978], [3.995, 0.0, 4.893], [3.995, 1.412, 6.85], [5.993, 2.825, 6.85], [5.993, 4.238, 4.893], [3.995, 5.65, 0.978], [3.995, 7.062, 2.936], [5.993, 8.475, 2.936], [5.993, 9.888, 0.978], [3.995, 5.65, 4.893], [3.995, 7.062, 6.85], [5.993, 8.475, 6.85], [5.993, 9.888, 4.893]]}, "structure_after_relaxing": {"cell_A": [[7.99, 0.0, 0.0], [0.0, 11.3, 0.0], [0.0, 0.0, 7.814]], "symbols": ["Zn", "S", "Zn", "S", "Zn", "Se", "Zn", "Se", "Zn", "Se", "Zn", "S", "Zn", "Se", "Zn", "S", "Zn", "Se", "Zn", "Se", "Zn", "Se", "Zn", "Se", "Zn", "Se", "Zn", "Se", "Zn", "Se", "Zn", "Se"], "positions_A": [[0.07, -0.005, 1.037], [0.037, 1.402, 2.921], [1.94, 2.808, 2.869], [1.989, 4.229, 0.992], [0.076, 0.003, 4.821], [0.031, 1.401, 6.843], [1.994, 2.864, 6.902], [1.991, 4.226, 4.872], [0.072, 5.598, 0.978], [0.03, 7.091, 2.917], [1.993, 8.573, 2.93], [1.984, 9.91, 0.985], [0.012, 5.652, 4.884], [0.031, 7.089, 6.851], [1.985, 8.583, 6.837], [1.984, 9.909, 4.875], [3.923, -0.061, 0.982], [3.971, 1.412, 2.923], [6.065, 2.727, 2.924], [6.0, 4.234, 0.99], [3.917, -0.051, 4.877], [3.964, 1.404, 6.844], [5.996, 2.78, 6.841], [6.001, 4.227, 4.87], [3.922, 5.59, 0.987], [3.96, 7.094, 2.917], [5.991, 8.456, 2.92], [6.003, 9.928, 0.984], [3.984, 5.645, 4.876], [3.962, 7.092, 6.85], [6.001, 8.467, 6.846], [6.004, 9.922, 4.875]]}}, "superlattice_before_relaxing": {"cell_A": [[7.99, 0.0, 0.0], [0.0, 11.3, 0.0], [0.0, 0.0, 31.608]], "symbols": ["Ge", "Ge", "Ge", "Ge", "Ge", "Ge", "Ge", "Ge", "Ge", "Ge", "Ge", "Ge", "Ge", "Ge", "Ge", "Ge", "Ge", "Ge", "Ge", "Ge", "Ge", "Ge", "Ge", "Ge", "Ge", "Ge", "Ge", "Ge", "Ge", "Ge", "Ge", "Ge", "Ge", "Ge", "Ge", "Ge", "Ge", "Ge", "Ge", "Ge", "Ge", "Ge", "Ge", "Ge", "Ge", "Ge", "Ge", "Ge", "Ge", "Ge", "Ge", "Ge", "Ge", "Ge", "Ge", "Ge", "Ge", "Ge", "Ge", "Ge", "Ge", "Ge", "Ge", "Ge", "Zn", "S", "Zn", "S", "Zn", "Se", "Zn", "Se", "Zn", "Se", "Zn", "S", "Zn", "Se", "Zn", "S", "Zn", "Se", "Zn", "Se", "Zn", "Se", "Zn", "Se", "Zn", "Se", "Zn", "Se", "Zn", "Se", "Zn", "Se", "Zn", "S", "Zn", "S", "Zn", "Se", "Zn", "Se", "Zn", "Se", "Zn", "S", "Zn", "Se", "Zn", "S", "Zn", "Se", "Zn", "Se", "Zn", "Se", "Zn", "Se", "Zn", "Se", "Zn", "Se", "Zn", "Se", "Zn", "Se"], "positions_A": [[7.99, 0.0, 0.999], [7.99, 1.412, 2.996], [1.998, 2.825, 2.996], [1.998, 4.238, 0.999], [7.99, 0.0, 4.994], [7.99, 1.412, 6.992], [1.998, 2.825, 6.992], [1.998, 4.238, 4.994], [7.99, 0.0, 8.989], [7.99, 1.412, 10.987], [1.998, 2.825, 10.987], [1.998, 4.238, 8.989], [7.99, 0.0, 12.984], [7.99, 1.412, 14.982], [1.998, 2.825, 14.982], [1.998, 4.238, 12.984], [7.99, 5.65, 0.999], [7.99, 7.062, 2.996], [1.998, 8.475, 2.996], [1.998, 9.888, 0.999], [7.99, 5.65, 4.994], [7.99, 7.062, 6.992], [1.998, 8.475, 6.992], [1.998, 9.888, 4.994], [7.99, 5.65, 8.989], [7.99, 7.062, 10.987], [1.998, 8.475, 10.987], [1.998, 9.888, 8.989], [7.99, 5.65, 12.984], [7.99, 7.062, 14.982], [1.998, 8.475, 14.982], [1.998, 9.888, 12.984], [3.995, 0.0, 0.999], [3.995, 1.412, 2.996], [5.993, 2.825, 2.996], [5.993, 4.238, 0.999], [3.995, 0.0, 4.994], [3.995, 1.412, 6.992], [5.993, 2.825, 6.992], [5.993, 4.238, 4.994], [3.995, 0.0, 8.989], [3.995, 1.412, 10.987], [5.993, 2.825, 10.987], [5.993, 4.238, 8.989], [3.995, 0.0, 12.984], [3.995, 1.412, 14.982], [5.993, 2.825, 14.982], [5.993, 4.238, 12.984], [3.995, 5.65, 0.999], [3.995, 7.062, 2.996], [5.993, 8.475, 2.996], [5.993, 9.888, 0.999], [3.995, 5.65, 4.994], [3.995, 7.062, 6.992], [5.993, 8.475, 6.992], [5.993, 9.888, 4.994], [3.995, 5.65, 8.989], [3.995, 7.062, 10.987], [5.993, 8.475, 10.987], [5.993, 9.888, 8.989], [3.995, 5.65, 12.984], [3.995, 7.062, 14.982], [5.993, 8.475, 14.982], [5.993, 9.888, 12.984], [0.07, 11.295, 17.017], [0.037, 1.402, 18.901], [1.94, 2.808, 18.85], [1.989, 4.229, 16.972], [0.076, 0.003, 20.801], [0.031, 1.401, 22.824], [1.994, 2.864, 22.882], [1.991, 4.226, 20.853], [0.072, 5.598, 16.959], [0.03, 7.091, 18.898], [1.993, 8.573, 18.911], [1.984, 9.91, 16.966], [0.012, 5.652, 20.865], [0.031, 7.089, 22.832], [1.985, 8.583, 22.818], [1.984, 9.909, 20.855], [3.923, 11.239, 16.963], [3.971, 1.412, 18.903], [6.065, 2.727, 18.905], [6.0, 4.234, 16.97], [3.917, 11.249, 20.858], [3.964, 1.404, 22.825], [5.996, 2.78, 22.822], [6.001, 4.227, 20.85], [3.922, 5.59, 16.967], [3.96, 7.094, 18.898], [5.991, 8.456, 18.9], [6.003, 9.928, 16.965], [3.984, 5.645, 20.856], [3.962, 7.092, 22.831], [6.001, 8.467, 22.827], [6.004, 9.922, 20.856], [0.07, 11.295, 24.831], [0.037, 1.402, 26.715], [1.94, 2.808, 26.664], [1.989, 4.229, 24.786], [0.076, 0.003, 28.615], [0.031, 1.401, 30.638], [1.994, 2.864, 30.696], [1.991, 4.226, 28.667], [0.072, 5.598, 24.772], [0.03, 7.091, 26.712], [1.993, 8.573, 26.724], [1.984, 9.91, 24.779], [0.012, 5.652, 28.678], [0.031, 7.089, 30.645], [1.985, 8.583, 30.631], [1.984, 9.909, 28.669], [3.923, 11.239, 24.776], [3.971, 1.412, 26.717], [6.065, 2.727, 26.718], [6.0, 4.234, 24.784], [3.917, 11.249, 28.672], [3.964, 1.404, 30.638], [5.996, 2.78, 30.636], [6.001, 4.227, 28.664], [3.922, 5.59, 24.781], [3.96, 7.094, 26.712], [5.991, 8.456, 26.714], [6.003, 9.928, 24.778], [3.984, 5.645, 28.67], [3.962, 7.092, 30.645], [6.001, 8.467, 30.64], [6.004, 9.922, 28.669]]}, "superlattice_after_relaxing": {"cell_A": [[7.99, 0.0, 0.0], [0.0, 11.3, 0.0], [0.0, 0.0, 31.608]], "symbols": ["Ge", "Ge", "Ge", "Ge", "Ge", "Ge", "Ge", "Ge", "Ge", "Ge", "Ge", "Ge", "Ge", "Ge", "Ge", "Ge", "Ge", "Ge", "Ge", "Ge", "Ge", "Ge", "Ge", "Ge", "Ge", "Ge", "Ge", "Ge", "Ge", "Ge", "Ge", "Ge", "Ge", "Ge", "Ge", "Ge", "Ge", "Ge", "Ge", "Ge", "Ge", "Ge", "Ge", "Ge", "Ge", "Ge", "Ge", "Ge", "Ge", "Ge", "Ge", "Ge", "Ge", "Ge", "Ge", "Ge", "Ge", "Ge", "Ge", "Ge", "Ge", "Ge", "Ge", "Ge", "Zn", "S", "Zn", "S", "Zn", "Se", "Zn", "Se", "Zn", "Se", "Zn", "S", "Zn", "Se", "Zn", "S", "Zn", "Se", "Zn", "Se", "Zn", "Se", "Zn", "Se", "Zn", "Se", "Zn", "Se", "Zn", "Se", "Zn", "Se", "Zn", "S", "Zn", "S", "Zn", "Se", "Zn", "Se", "Zn", "Se", "Zn", "S", "Zn", "Se", "Zn", "S", "Zn", "Se", "Zn", "Se", "Zn", "Se", "Zn", "Se", "Zn", "Se", "Zn", "Se", "Zn", "Se", "Zn", "Se"], "positions_A": [[7.99, 0.03, 1.115], [7.987, 1.597, 3.003], [1.996, 3.007, 3.026], [1.998, 4.295, 0.956], [7.989, 0.158, 4.993], [7.99, 1.571, 6.994], [1.995, 2.984, 7.024], [1.995, 4.395, 5.031], [7.988, 0.16, 8.991], [7.984, 1.566, 10.99], [1.996, 2.974, 11.022], [1.995, 4.393, 9.022], [7.99, 0.169, 12.993], [8.006, 1.46, 15.062], [1.996, 2.886, 14.913], [1.997, 4.425, 13.003], [7.991, 5.689, 1.116], [7.986, 7.239, 3.011], [1.995, 8.646, 3.009], [1.999, 9.941, 0.939], [7.989, 5.806, 5.0], [7.99, 7.223, 6.993], [1.995, 8.637, 7.017], [1.995, 10.044, 5.014], [7.989, 5.807, 8.985], [7.984, 7.22, 10.974], [1.995, 8.626, 11.02], [1.995, 10.047, 9.02], [7.991, 5.831, 12.974], [8.006, 7.1, 15.053], [1.995, 8.535, 14.942], [1.998, 10.064, 13.014], [3.993, 0.034, 1.13], [3.995, 1.599, 3.013], [5.991, 3.012, 3.022], [5.99, 4.293, 0.946], [3.993, 0.157, 4.996], [3.991, 1.571, 6.992], [5.99, 2.98, 7.019], [5.991, 4.396, 5.029], [3.992, 0.158, 8.985], [3.997, 1.568, 10.976], [5.991, 2.987, 11.013], [5.991, 4.396, 9.012], [3.993, 0.175, 12.974], [3.977, 1.456, 15.044], [5.992, 2.835, 14.893], [5.99, 4.414, 13.01], [3.993, 5.694, 1.108], [3.996, 7.241, 3.008], [5.992, 8.653, 3.031], [5.989, 9.939, 0.965], [3.992, 5.806, 4.998], [3.991, 7.223, 6.993], [5.991, 8.633, 7.021], [5.991, 10.046, 5.03], [3.992, 5.806, 8.987], [3.997, 7.221, 10.976], [5.991, 8.637, 11.007], [5.991, 10.05, 9.012], [3.991, 5.836, 12.981], [3.978, 7.099, 15.068], [5.994, 8.481, 14.9], [5.989, 10.051, 13.01], [0.081, 11.268, 16.939], [0.04, 1.244, 18.935], [1.943, 2.637, 18.843], [1.988, 4.101, 16.963], [0.076, -0.151, 20.82], [0.031, 1.255, 22.825], [1.998, 2.711, 22.85], [1.992, 4.08, 20.827], [0.08, 5.554, 16.881], [0.032, 6.94, 18.919], [1.994, 8.411, 18.919], [1.987, 9.795, 16.98], [0.012, 5.504, 20.875], [0.035, 6.942, 22.836], [1.992, 8.428, 22.798], [1.987, 9.764, 20.849], [3.914, 11.209, 16.87], [3.973, 1.252, 18.922], [6.069, 2.549, 18.907], [6.002, 4.129, 17.0], [3.921, 11.1, 20.871], [3.97, 1.257, 22.829], [5.998, 2.636, 22.799], [6.003, 4.081, 20.829], [3.913, 5.543, 16.894], [3.959, 6.941, 18.923], [5.99, 8.288, 18.895], [6.002, 9.825, 16.972], [3.986, 5.493, 20.871], [3.967, 6.942, 22.836], [6.004, 8.315, 22.802], [6.005, 9.773, 20.835], [0.071, 11.137, 24.817], [0.04, 1.25, 26.696], [1.942, 2.653, 26.617], [1.991, 4.079, 24.75], [0.072, -0.164, 28.584], [0.009, 1.305, 30.588], [1.995, 2.794, 30.704], [1.988, 4.065, 28.606], [0.074, 5.448, 24.772], [0.032, 6.937, 26.714], [1.994, 8.416, 26.673], [1.989, 9.762, 24.746], [0.007, 5.479, 28.671], [0.009, 6.996, 30.609], [1.993, 8.522, 30.611], [1.984, 9.763, 28.59], [3.93, 11.089, 24.776], [3.974, 1.262, 26.717], [6.07, 2.572, 26.678], [6.003, 4.086, 24.758], [3.924, 11.078, 28.659], [3.987, 1.304, 30.611], [5.996, 2.782, 30.697], [6.004, 4.068, 28.611], [3.925, 5.437, 24.777], [3.96, 6.938, 26.711], [5.991, 8.295, 26.682], [6.006, 9.772, 24.753], [3.99, 5.46, 28.653], [3.985, 6.992, 30.591], [5.995, 8.464, 30.694], [6.006, 9.772, 28.618]]}, "run_times": ["r²SCAN+rVV10 relaxation of a strained layer in VASP, 2 runs (4 to 32 atoms): 65 to 1,777 s each on 16 vCPUs (AMD EPYC, Intel Xeon).", "r²SCAN and HSE06 levels of a strained layer in VASP, 2 runs (4 to 32 atoms): 246 to 1,497 s each on 16 vCPUs (AMD EPYC, Intel Xeon).", "r²SCAN levels of a strained layer, without and with spin–orbit coupling, in VASP, 2 runs (4 to 32 atoms): 62 to 731 s each on 16 vCPUs (Intel Xeon).", "r²SCAN relaxation of the superlattice in VASP (128 atoms): 3,285 s on 60 vCPUs (AMD EPYC)."]}